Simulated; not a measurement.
{"material": "I4/mmm KrF₂(101) on F-43m ZnSe(110)", "family": "junctions of semiconductors and insulators", "design": {"substrate": "ZnSe", "film": "KrF2", "fit": 1}, "method": "One abrupt interface between two stoichiometric slabs in vacuum, at 0 K, with the film strained to the substrate. Indices are on the axes of each space group's standard setting. Each crystal was relaxed beforehand in r²SCAN+rVV10 in VASP. The learned potential PET-MAD ranked its faces and endings, and with D3 chose the arrangement, and but for magnetic metals and some other magnets set the film's thinning and inner displacements and each slab's far face, which DFT holds as they are. r²SCAN+rVV10 in our DFT code (PAW, 480 eV, dipole correction) relaxed up to 6 Å on each side of the interface, and the same atoms of each slab alone, for up to three pairs of endings. The values are those of the pair with the highest work of separation less the cost of its two cuts, which is the potential's less what the bare slabs gain in DFT. Band edges are those of the unstrained bulk crystals in HSE06, plus any spin–orbit shift from r²SCAN in VASP, lined up by the atoms' potentials in each slab's middle, and followed to the interface along any field there.", "check_against_measurements": {"summary": "The valence offsets were compared with published measurements on 103 pairs, whatever face was measured, and the conduction offsets on 40, many of them derived from measured gaps. They were 0.91 and 0.93 eV off (root mean square). Half of the valence offsets were within 0.38 eV, but 19 missed by over 1 eV, and the worst by 3.9 eV. Sorted afterwards, those with a face that is said to be made neutral by a partly filled plane, or with a warning of a field, did no better than predicting no change, and those with a gap of over 6 eV were about 1.2 eV off. The work and the dipole are unchecked. About a fifth of the library was added after this comparison: most of its magnets, ordered alloys and semimetals, every crystal of over 24 atoms, and those with Pr, Nd or a noble gas.", "properties": {"valence offset": {"bar": "missed, with a mean error in a change of 0.92 eV, against a bar of 0.35 and 1.76 for predicting no change", "least_change_taken_as_resolved": "0.95 eV"}, "conduction offset": {"bar": "missed, with a mean error in a change of 0.70 eV, against a bar of 0.35 and 1.42 for predicting no change", "least_change_taken_as_resolved": "0.95 eV"}}}, "known_limit": "Our DFT code often warns that a k-mesh, which is shifted off Γ, lacks the crystal's symmetry. For 107 bulk crystals with that warning, the HSE06 gaps were within 0.1 eV of VASP's. Its effect on the slabs is untested.", "warnings": ["Nothing tests how far the two crystals would react in time, or whether this interface could be grown. Other faces, endings or oxygen contents can give very different values."], "caution": "Some of these results are doubtful; see the notes after them.", "substrate": {"formula": "ZnSe", "space_group": "F-43m", "lattice_lengths_A": [5.645, 5.645, 5.645], "face": "(110)", "cells_in_the_ending": 1, "outer_planes_before_relaxing": "ZnSe, ZnSe at 2.0 Å", "on_the_relaxed_bare_face": "each element's outermost atom lies at a depth of 0.0 Å for Se and 0.6 Å for Zn", "hse06_gap_eV": 2.34, "r2scan_rvv10_gap_without_spin_orbit_coupling_eV": 1.87, "spin_orbit_coupling_included": true, "bare_ionisation_energy_eV": 6.18, "bare_electron_affinity_eV": 3.84}, "film": {"formula": "KrF2", "space_group": "I4/mmm", "lattice_lengths_A": [4.014, 4.014, 6.481], "face": "(101)", "cells_in_the_ending": 1, "outer_planes_before_relaxing": "F, Kr at 1.0 Å, F at 2.0 Å", "on_the_relaxed_bare_face": "each element's outermost atom lies at a depth of 0.0 Å for F and 1.0 Å for Kr", "note": "The lattice lengths are the unstrained crystal's, and the bare levels the strained film's.", "hse06_gap_eV": 4.64, "r2scan_rvv10_gap_without_spin_orbit_coupling_eV": 3.28, "spin_orbit_coupling_included": true, "bare_ionisation_energy_eV": 10.08, "bare_electron_affinity_eV": 5.44}, "fit": "6 cells of KrF₂(101) on 4 of ZnSe(110), with [010] along [1-10], in 90.1 Å² and 188 atoms; the film is strained by −0.6% and −1.3% in the plane and +2.3% along its normal", "values": {"valence_offset_eV": -2.22, "conduction_offset_eV": 0.08, "work_of_separation_J_per_m2": 1.68, "shortest_distance_across_A": 1.85, "interface_dipole_eV": 1.68, "alignment": "between types I and II, as the two conduction edges are nearly level"}, "standard_errors": {}, "definitions": {"valence_offset_eV": "The film's valence edge less the substrate's.", "conduction_offset_eV": "The film's conduction edge less the substrate's.", "work_of_separation_J_per_m2": "The energy to part the interface into two relaxed slabs, with the film still strained.", "shortest_distance_across_A": "The shortest distance between an atom of the substrate and one of the film.", "interface_dipole_eV": "How far joining raises the film's levels against the substrate's, from where a common vacuum level puts them."}, "search": ["the learned potential PET-MAD, with D3's dispersion, relaxed 32 placings, and has a work of separation of 0.98 J/m² for this one", "ZnSe ends, before relaxing and in one cell of its face, in ZnSe, ZnSe at 2.0 Å", "KrF₂ ends, before relaxing and in one cell of its face, in F, Kr at 1.0 Å, F at 2.0 Å"], "other_endings": [], "bonding": "shortest distance across 1.85 Å (F–Zn, the film's atom first); contacts within 1.17 times their covalent radii and 0.7 Å of both atoms' shortest: F–Zn 8.9 per nm² at 1.85–2.07 Å", "structure": {"cell_A": [[3.991, 0.0, 0.0], [0.0, 22.579, 0.0], [0.0, 0.0, 56.0]], "symbols": "Zn Se Zn Se Zn Se Zn Se Zn Se Zn Se Zn Se Zn Se Zn Se Zn Se Zn Se Zn Se Zn Se Zn Se Zn Se Zn Se Zn Se Zn Se Zn Se Zn Se Zn Se Zn Se Zn Se Zn Se Zn Se Zn Se Zn Se Zn Se Zn Se Zn Se Zn Se Zn Se Zn Se Zn Se Zn Se Zn Se Zn Se Zn Se Zn Se Zn Se F Kr F F Kr F F Kr F F Kr F F Kr F F Kr F F Kr F F Kr F F Kr F F Kr F F Kr F F Kr F F Kr F F Kr F F Kr F F Kr F F Kr F F Kr F F Kr F F Kr F F Kr F F Kr F F Kr F F Kr F F Kr F F Kr F F Kr F F Kr F F Kr F F Kr F F Kr F F Kr F F Kr F F Kr F F Kr F F Kr F", "substrate_atoms": 80, "positions_from_the_learned_potential_A": [[1.99, 3.24, 7.97], [3.99, 4.36, 7.34], [0.0, 22.57, 9.41], [2.0, 1.41, 9.51], [2.0, 2.83, 11.51], [0.0, 4.25, 11.46], [0.0, 0.0, 13.48], [2.0, 1.41, 13.48], [2.0, 2.82, 15.47], [0.0, 4.23, 15.47], [0.0, 0.0, 17.47], [2.0, 1.41, 17.47], [2.0, 2.82, 19.46], [0.0, 4.23, 19.46], [0.0, 0.02, 21.48], [2.0, 1.44, 21.46], [1.98, 2.86, 23.54], [3.98, 4.27, 23.37], [3.97, 0.34, 25.33], [1.98, 1.62, 25.58], [1.99, 8.88, 7.97], [3.99, 10.0, 7.34], [0.0, 5.63, 9.41], [2.0, 7.05, 9.51], [2.0, 8.48, 11.51], [0.0, 9.9, 11.46], [0.0, 5.64, 13.48], [2.0, 7.06, 13.48], [2.0, 8.47, 15.47], [0.0, 9.88, 15.47], [0.0, 5.64, 17.47], [2.0, 7.06, 17.47], [2.0, 8.47, 19.46], [0.0, 9.88, 19.46], [3.99, 5.7, 21.44], [2.0, 7.1, 21.47], [2.07, 8.43, 23.63], [0.07, 9.85, 23.42], [0.02, 5.62, 25.52], [2.04, 6.99, 25.53], [1.99, 14.53, 7.97], [3.99, 15.65, 7.34], [0.0, 11.28, 9.41], [2.0, 12.7, 9.51], [2.0, 14.12, 11.51], [0.0, 15.54, 11.46], [0.0, 11.29, 13.48], [2.0, 12.7, 13.48], [2.0, 14.11, 15.47], [0.0, 15.52, 15.47], [0.0, 11.29, 17.47], [2.0, 12.7, 17.47], [2.0, 14.11, 19.46], [0.0, 15.52, 19.46], [0.03, 11.27, 21.49], [2.02, 12.69, 21.43], [1.99, 14.01, 23.55], [3.98, 15.46, 23.47], [3.9, 11.12, 25.74], [1.92, 12.53, 25.41], [1.99, 20.17, 7.97], [3.99, 21.29, 7.34], [0.0, 16.92, 9.41], [2.0, 18.34, 9.51], [2.0, 19.77, 11.51], [0.0, 21.19, 11.46], [0.0, 16.93, 13.48], [2.0, 18.35, 13.48], [2.0, 19.76, 15.47], [0.0, 21.17, 15.47], [0.0, 16.93, 17.47], [2.0, 18.35, 17.47], [2.0, 19.76, 19.46], [0.0, 21.17, 19.46], [0.0, 16.9, 21.52], [2.0, 18.34, 21.45], [2.0, 19.75, 23.53], [3.99, 21.23, 23.48], [0.06, 16.98, 25.47], [2.05, 18.34, 25.43], [0.23, 20.15, 48.66], [0.21, 21.66, 47.51], [2.19, 19.48, 46.44], [2.21, 21.6, 44.88], [0.21, 19.33, 43.7], [0.21, 20.8, 42.5], [2.22, 19.42, 41.24], [2.21, 20.95, 40.13], [0.21, 18.72, 39.01], [0.22, 21.1, 37.75], [2.21, 18.86, 36.64], [2.21, 20.39, 35.52], [0.22, 19.01, 34.26], [0.14, 20.49, 33.05], [0.04, 21.99, 31.84], [1.69, 20.82, 30.09], [2.78, 21.33, 28.62], [0.57, 19.12, 27.86], [0.23, 5.1, 48.66], [0.21, 6.61, 47.51], [2.19, 4.43, 46.44], [2.21, 6.55, 44.88], [0.21, 4.28, 43.7], [0.21, 5.75, 42.5], [2.22, 4.37, 41.24], [2.21, 5.9, 40.13], [0.21, 3.67, 39.01], [0.22, 6.04, 37.75], [2.21, 3.81, 36.64], [2.21, 5.34, 35.52], [0.22, 3.96, 34.26], [0.16, 5.46, 33.08], [0.12, 6.93, 31.89], [2.57, 4.18, 28.88], [0.82, 6.65, 28.79], [0.31, 4.12, 26.49], [2.22, 1.33, 48.66], [2.2, 2.84, 47.51], [0.2, 0.67, 46.44], [0.21, 2.78, 44.88], [2.21, 0.51, 43.7], [2.21, 1.99, 42.5], [0.22, 0.6, 41.24], [0.21, 2.14, 40.13], [2.21, 22.48, 39.01], [2.22, 2.28, 37.75], [0.21, 0.05, 36.64], [0.21, 1.58, 35.52], [2.22, 0.19, 34.26], [2.14, 1.63, 32.99], [2.04, 3.07, 31.71], [0.92, 1.15, 29.25], [3.72, 2.69, 29.06], [0.01, 21.78, 26.98], [0.23, 12.62, 48.66], [0.21, 14.13, 47.51], [2.19, 11.96, 46.44], [2.21, 14.07, 44.88], [0.21, 11.8, 43.7], [0.21, 13.28, 42.5], [2.22, 11.89, 41.24], [2.21, 13.42, 40.13], [0.21, 11.19, 39.01], [0.22, 13.57, 37.75], [2.21, 11.34, 36.64], [2.21, 12.87, 35.52], [0.22, 11.48, 34.26], [0.16, 12.92, 33.0], [0.08, 14.37, 31.79], [1.99, 12.58, 29.99], [2.67, 14.3, 28.73], [0.19, 11.74, 27.72], [2.22, 8.86, 48.66], [2.2, 10.37, 47.51], [0.2, 8.19, 46.44], [0.21, 10.31, 44.88], [2.21, 8.04, 43.7], [2.21, 9.52, 42.5], [0.22, 8.13, 41.24], [0.21, 9.66, 40.13], [2.21, 7.43, 39.01], [2.22, 9.81, 37.75], [0.21, 7.58, 36.64], [0.21, 9.11, 35.52], [2.22, 7.72, 34.26], [2.16, 9.22, 33.08], [2.12, 10.72, 31.91], [0.14, 9.2, 30.66], [0.17, 10.44, 29.25], [3.58, 9.41, 26.35], [2.22, 16.38, 48.66], [2.2, 17.9, 47.51], [0.2, 15.72, 46.44], [0.21, 17.84, 44.88], [2.21, 15.56, 43.7], [2.21, 17.04, 42.5], [0.22, 15.66, 41.24], [0.21, 17.19, 40.13], [2.21, 14.95, 39.01], [2.22, 17.33, 37.75], [0.21, 15.1, 36.64], [0.21, 16.63, 35.52], [2.22, 15.25, 34.26], [2.25, 16.73, 33.06], [2.34, 18.25, 31.87], [0.34, 16.52, 30.68], [0.46, 17.82, 29.32], [3.96, 15.86, 26.93]], "relaxed_positions_A": [[1.99, 3.24, 7.97], [3.99, 4.36, 7.34], [0.0, 22.57, 9.41], [2.0, 1.41, 9.51], [2.0, 2.83, 11.51], [0.0, 4.25, 11.46], [0.0, 0.0, 13.48], [2.0, 1.41, 13.48], [2.0, 2.82, 15.47], [0.0, 4.23, 15.47], [0.0, 0.0, 17.47], [2.0, 1.41, 17.47], [2.0, 2.82, 19.46], [0.0, 4.23, 19.46], [0.1, -0.04, 21.51], [2.09, 1.43, 21.48], [2.13, 2.59, 23.66], [4.14, 4.13, 23.57], [4.17, 0.08, 25.51], [2.19, 1.45, 25.71], [1.99, 8.88, 7.97], [3.99, 10.0, 7.34], [0.0, 5.63, 9.41], [2.0, 7.05, 9.51], [2.0, 8.48, 11.51], [0.0, 9.9, 11.46], [0.0, 5.64, 13.48], [2.0, 7.06, 13.48], [2.0, 8.47, 15.47], [0.0, 9.88, 15.47], [0.0, 5.64, 17.47], [2.0, 7.06, 17.47], [2.0, 8.47, 19.46], [0.0, 9.88, 19.46], [3.92, 5.39, 21.55], [1.91, 6.92, 21.46], [2.15, 9.65, 24.73], [0.15, 10.75, 23.87], [0.44, 6.13, 24.83], [2.34, 7.37, 23.82], [1.99, 14.53, 7.97], [3.99, 15.65, 7.34], [0.0, 11.28, 9.41], [2.0, 12.7, 9.51], [2.0, 14.12, 11.51], [0.0, 15.54, 11.46], [0.0, 11.29, 13.48], [2.0, 12.7, 13.48], [2.0, 14.11, 15.47], [0.0, 15.52, 15.47], [0.0, 11.29, 17.47], [2.0, 12.7, 17.47], [2.0, 14.11, 19.46], [0.0, 15.52, 19.46], [0.03, 11.41, 21.43], [2.02, 12.75, 21.43], [1.83, 14.18, 23.49], [3.79, 15.6, 23.27], [1.34, 11.61, 27.2], [0.57, 12.84, 25.11], [1.99, 20.17, 7.97], [3.99, 21.29, 7.34], [0.0, 16.92, 9.41], [2.0, 18.34, 9.51], [2.0, 19.77, 11.51], [0.0, 21.19, 11.46], [0.0, 16.93, 13.48], [2.0, 18.35, 13.48], [2.0, 19.76, 15.47], [0.0, 21.17, 15.47], [0.0, 16.93, 17.47], [2.0, 18.35, 17.47], [2.0, 19.76, 19.46], [0.0, 21.17, 19.46], [-0.08, 17.05, 21.37], [1.93, 18.42, 21.45], [2.16, 19.76, 23.57], [4.15, 21.16, 23.49], [0.45, 16.78, 25.41], [2.41, 18.13, 25.34], [-0.14, 19.42, 48.28], [-0.16, 20.93, 47.13], [1.83, 18.76, 46.06], [1.84, 20.87, 44.5], [-0.16, 18.6, 43.32], [-0.15, 20.08, 42.12], [1.85, 18.69, 40.86], [1.84, 20.22, 39.75], [-0.15, 17.99, 38.63], [-0.15, 20.37, 37.37], [1.84, 18.14, 36.26], [1.84, 19.67, 35.14], [-0.15, 18.28, 33.88], [-0.15, 19.88, 32.81], [-0.16, 21.49, 31.82], [1.83, 19.67, 30.36], [2.98, 20.7, 28.72], [0.92, 18.26, 27.7], [-0.14, 4.37, 48.28], [-0.16, 5.88, 47.13], [1.83, 3.7, 46.06], [1.84, 5.82, 44.5], [-0.16, 3.55, 43.32], [-0.15, 5.02, 42.12], [1.85, 3.64, 40.86], [1.84, 5.17, 39.75], [-0.15, 2.94, 38.63], [-0.15, 5.32, 37.37], [1.84, 3.08, 36.26], [1.84, 4.61, 35.14], [-0.15, 3.23, 33.88], [-0.13, 4.81, 32.81], [-0.12, 6.39, 31.75], [2.75, 3.48, 29.02], [1.02, 5.87, 28.41], [-0.63, 7.03, 26.03], [1.86, 0.6, 48.28], [1.84, 2.12, 47.13], [-0.17, -0.06, 46.06], [-0.15, 2.06, 44.5], [1.84, -0.22, 43.32], [1.84, 1.26, 42.12], [-0.15, -0.12, 40.86], [-0.15, 1.41, 39.75], [1.84, 21.75, 38.63], [1.85, 1.55, 37.37], [-0.15, -0.68, 36.26], [-0.15, 0.85, 35.14], [1.85, -0.53, 33.88], [1.87, 1.02, 32.81], [1.9, 2.62, 31.75], [1.31, 0.71, 29.52], [4.03, 2.09, 29.28], [0.43, 21.29, 26.74], [-0.14, 11.89, 48.28], [-0.16, 13.41, 47.13], [1.83, 11.23, 46.06], [1.84, 13.35, 44.5], [-0.16, 11.07, 43.32], [-0.15, 12.55, 42.12], [1.85, 11.17, 40.86], [1.84, 12.7, 39.75], [-0.15, 10.46, 38.63], [-0.15, 12.84, 37.37], [1.84, 10.61, 36.26], [1.84, 12.14, 35.14], [-0.15, 10.76, 33.88], [-0.15, 12.36, 32.83], [-0.16, 13.91, 31.76], [1.27, 10.83, 29.11], [1.75, 13.96, 29.05], [-0.69, 11.65, 27.48], [1.86, 8.13, 48.28], [1.84, 9.64, 47.13], [-0.17, 7.47, 46.06], [-0.15, 9.58, 44.5], [1.84, 7.31, 43.32], [1.84, 8.79, 42.12], [-0.15, 7.4, 40.86], [-0.15, 8.93, 39.75], [1.84, 6.7, 38.63], [1.85, 9.08, 37.37], [-0.15, 6.85, 36.26], [-0.15, 8.38, 35.14], [1.85, 6.99, 33.88], [1.87, 8.57, 32.84], [1.89, 10.15, 31.76], [-1.34, 8.12, 29.78], [-0.08, 9.44, 29.44], [1.59, 9.74, 26.51], [1.86, 15.66, 48.28], [1.84, 17.17, 47.13], [-0.17, 14.99, 46.06], [-0.15, 17.11, 44.5], [1.84, 14.84, 43.32], [1.84, 16.31, 42.12], [-0.15, 14.93, 40.86], [-0.15, 16.46, 39.75], [1.84, 14.23, 38.63], [1.85, 16.61, 37.37], [-0.15, 14.37, 36.26], [-0.15, 15.9, 35.14], [1.85, 14.52, 33.88], [1.81, 16.15, 32.88], [1.76, 17.76, 31.89], [-0.36, 16.21, 30.65], [0.26, 17.31, 29.24], [4.84, 15.09, 26.16]], "largest_force_eV_per_A": 0.055}, "notes_on_the_results": {"warnings": ["The joined cell has next to no gap in r²SCAN, so the offsets depend on how the states there are filled.", "The joined cell has rearranged, moving an atom of Zn in ZnSe by 3.2 Å and an atom of F in KrF₂ by 3.6 Å, and another search could end elsewhere.", "The crystals have begun to react or mix, and the values include that. These atoms have lost at least half of their shortest bonds to their own crystal, and are bonded to the other: 1 Zn of ZnSe (from Se to F) and 5 F of KrF₂ (from Kr to Zn).", "Relaxation hadn't settled in the joined cell (0.06 eV/Å).", "KrF₂ relaxed to a volume 8% under that of the measured structure from which it started."]}, "run_times": ["structure search with the learned potential PET-MAD and D3 (188 atoms): 725 s on 16 vCPUs (AMD EPYC).", "r²SCAN+rVV10 potentials and edges of a bulk crystal in our DFT code, 2 runs (2 to 3 atoms): 4 to 5 s each on 16 vCPUs (AMD EPYC, Intel Xeon).", "HSE06 band edges of a bulk crystal in our DFT code, 2 runs (2 to 3 atoms): 5 to 6 s each on 16 vCPUs (AMD EPYC).", "r²SCAN+rVV10 relaxation of a slab in our DFT code, 5 runs (80 to 188 atoms): 51 to 3,886 s each on 16 vCPUs (AMD EPYC, Intel Xeon).", "r²SCAN+rVV10 single point of a slab in our DFT code (188 atoms): 223 s on 60 vCPUs (Intel Xeon).", "r²SCAN+rVV10 single point of a slab in our DFT code, 2 runs (80 to 108 atoms): 95 to 178 s each on 16 vCPUs (Intel Xeon)."]}